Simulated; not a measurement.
{"formula": "La2RhPtGe4", "space_group": "Amm2", "property": "plasma frequency and Fermi velocity", "method": {"name": "r²SCAN", "program": "The DFT code and BoltzTraP2 26.3.1", "known_error": "In our tests on 28 metals, its plasma frequencies missed the measured ones by 13% in the median and were mostly too high, most of all in the magnets Fe and FeSn, at 1.7 and 2.6 times the measured."}, "notes": ["BoltzTraP2 interpolated the bands from 216 irreducible k-points. The sums over the Fermi surface are at 300 K, without spin–orbit coupling. The plasma frequency is Drude's, unscreened. All electrons are taken to have one mean free path λ, which isn't calculated. Correlations that make electrons heavier are left out."], "structure": {"cell": {"a": 4.406, "b": 4.402, "c": 17.255}, "sites": [["La", "2a", 0, 0, 0], ["La", "2b", 0.5, 0, 0.2174], ["Rh", "2a", 0, 0, 0.7905], ["Pt", "2b", 0.5, 0, 0.43], ["Ge", "2a", 0, 0, 0.3576], ["Ge", "2a", 0, 0, 0.6497], ["Ge", "2b", 0.5, 0, 0.5726], ["Ge", "2b", 0.5, 0, 0.8565]], "relaxed_in": "r²SCAN", "starting_structure": "a calculated one from the Open Quantum Materials Database"}, "values": {"plasma_frequency_eV": 4.34, "rms_fermi_velocity_1e5_m_per_s": 5.82, "resistivity_times_mean_free_path_1e-16_ohm_m2": 16.3, "lowest_plasma_frequency_eV": 2.45, "highest_plasma_frequency_eV": 5.08, "resistivity_times_mean_free_path_along_best_axis_1e-16_ohm_m2": 12.1, "resistivity_times_mean_free_path_along_worst_axis_1e-16_ohm_m2": 41.9}, "ground_state": {"method": "r²SCAN", "program": "dft", "energy_above_hull_meV_per_atom": 0, "magnetic_order": "none"}, "notes_on_the_results": {"notes": ["The plasma frequency is 5.08 eV along a, 4.98 along b and 2.45 along c, with a root mean square of 4.34. On their own k-mesh, these sums have 0.45 states per eV and atom at the Fermi level.", "The resistivity times λ is 12.1 × 10⁻¹⁶ Ω m² along a, 12.9 along b and 41.9 along c, with a harmonic mean of 16.3."]}, "run_times": {"this_property": ["r²SCAN single point with band energies (8 atoms, 270 k-points, bands at 112 k-points): 35 s on 4 vCPUs (AMD EPYC).", "r²SCAN single point with band energies, 2 runs (8 atoms, 270 k-points): 12 s (bands at 216 k-points) and 23 s (bands at 320 k-points) on 16 vCPUs (AMD EPYC).", "BoltzTraP2, band interpolation and Boltzmann transport, 2 runs (8 atoms, 6 bands): 5 s (216 irreducible k-points) and 6 s (112 irreducible k-points) on 4 vCPUs (AMD EPYC).", "Together these used 12 vCPU-minutes."]}}